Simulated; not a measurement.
{"material": "amorphous SiO₂/largely crystalline HfO₂ with an oxide layer of 75% Dy and 25% Tl", "family": "dipole layers between amorphous silica and largely crystalline hafnia", "design": {"dopant": "Tl", "codopant": "Dy", "share": 75}, "added_cations_1e14_per_cm2": {"Dy": 5.44, "Tl": 1.81}, "method": "Learned potentials made this structure. NEP89 quenched the two films, and PET-MAD relaxed them, and then, with every mass set to 25 u, melted the middle of the stack at 5000 K, held it at 3200 K for 4.5 ps, cooled it to 1400 K in 9 ps and then to 100 K, and relaxed it. r²SCAN in our DFT code at 500 eV (PAW, Γ point, dipole correction) then relaxed it for up to 12 steps, towards 0.12 eV/Å. Atoms tagged 0 stayed where the potentials put them, and those tagged 2 moved as one body. The undoped stacks' and crystalline oxides' values were calculated beforehand in our DFT code, with the same PAW files. A threshold shift is the vacuum step of a blank, which is the same stack with a layer of HfO₂, less this stack's. The learned potential is poor for open 4f shells, so it melted Y in place of Dy, and only the DFT relaxation tells the two apart. There Dy is trivalent, with its 4f electrons held in the core, so their levels are left out of the gap.", "check_against_measurements": "This method missed its check: for six elements, differences between mean shifts were 0.32 V off, where 0.25 was allowed and predicting no change gives 0.44. That supports a large change's direction, and not its size. The other quantities are unchecked. Measured with Dy alone, in other stacks: about −0.25 V from a 1 nm cap, of which an unknown share reached the interface (Van Elshocht et al., Journal of Vacuum Science and Technology B 27, 209, 2009). No measured shift was compared for Tl.", "limits": "There is no silicon channel, gate metal or fixed charge, and the layer was put at the interface by hand. The potentials have no explicit long-range electrostatics. PET-MAD's energies favour large dipoles more than r²SCAN's do, so it probably exaggerates differences between layers. The slab's free faces can set its gap. The melt's height is fixed by an assumed volume for each oxide, which the added thickness mostly repeats.", "note": "This is one small glass. Its step scatters from glass to glass by 0.6 to 1.2 V, depending on the layer, so only the mean of many is a prediction. A state's shares are as our DFT code divides it among the atoms, and another division would give other shares.", "caution": "Some of these results are doubtful; see the notes after them.", "zero_of_the_shifts": "The blank only adds HfO₂ to HfO₂, which should shift nothing, yet its vacuum step lies 0.26 ± 0.05 V from that of the stack with no layer, for an unknown cause. So the zero of these shifts is unsure by about that much, and those from the blank were mostly more negative than the measured ones.", "threshold_shift_of_all_cells_V": {"mean": -0.504, "standard_error": 0.078, "cells": 124, "mean_from_the_stack_with_no_layer": -0.222}, "r2SCAN": {"vacuum_step_hafnia_less_silica_eV": -0.675, "slab_gap_eV": 3.788, "highest_filled_state_shares": {"O": 0.91, "Si": 0.02, "Hf": 0.01, "Dy": 0.02, "Tl": 0.04}, "lowest_empty_state_shares": {"O": 0.39, "Si": 0.0, "Hf": 0.6, "Dy": 0.0, "Tl": 0.0}, "threshold_shift_V": -0.291, "largest_force_left_eV_per_angstrom": 0.11, "dopants": {"Dy": {"effective_coordination_number": 5.19, "oxygen_bond_angstrom": 2.248, "share_of_its_oxygens_on_Si": 0.37, "share_of_its_oxygens_on_Hf": 0.7}, "Tl": {"effective_coordination_number": 5.56, "oxygen_bond_angstrom": 2.879, "share_of_its_oxygens_on_Si": 0.83, "share_of_its_oxygens_on_Hf": 0.33}}, "Si_O_Si_bridges": 41, "oxygens_on_one_Si": 14, "O_O_bonds": 0}, "HSE06_on_that_structure": {"vacuum_step_hafnia_less_silica_eV": -0.767, "slab_gap_eV": 4.626}, "structure_from_the_learned_potentials": {"cell_angstrom": [10.5, 10.5, 29.0], "elements": "O Si Si Si O O O Si O O O O O O O Si O O Si Si O O Si O O Si O O Si O Si O Si O Si O O O Si O O O O O Si Si O O O Si O O O O Si O O Si O O O O O Si O Si O Si Si Si O O O O Hf O O O Hf Hf O Hf O Hf Hf O O Hf O O O O Hf O O O O Hf Hf O O O Hf O O Hf O O O O Hf O Hf Hf O O Hf Hf Hf O O O O O O O O O Hf O O Hf Hf Hf Hf O O O O Hf O O O O Dy Dy O O O Tl Dy O O O O Dy Dy O Dy O O Tl", "tags": "000101011001010100111011011100010111100000010000100101010111101011000101121212111112222212121112122222221121222112121211212212111121221211222111111111111111111111", "positions_angstrom": [[7.743, 0.365, 5.456], [9.655, 6.299, 8.075], [7.18, 1.645, 6.332], [8.399, 7.358, 10.882], [1.966, 5.513, 5.658], [2.739, 3.977, 9.544], [10.245, 7.582, 7.29], [2.505, 9.216, 10.241], [3.892, 9.669, 10.87], [6.762, 8.245, 5.262], [7.498, 1.3, 7.91], [1.494, 10.457, 10.798], [8.402, 5.485, 7.425], [6.778, 7.535, 10.672], [0.429, 5.288, 7.997], [0.629, 0.404, 14.689], [3.124, 0.401, 6.683], [3.268, 7.054, 7.421], [1.756, 6.439, 14.986], [2.313, 3.57, 11.037], [6.253, 0.389, 16.378], [9.973, 4.476, 5.705], [6.506, 0.283, 14.757], [8.45, 0.62, 12.306], [5.882, 6.712, 7.249], [2.728, 6.592, 11.964], [9.082, 8.834, 11.062], [7.253, 10.325, 10.029], [1.796, 0.036, 7.553], [5.55, 1.588, 6.132], [4.544, 6.226, 8.007], [2.306, 6.866, 13.507], [3.195, 3.532, 8.099], [9.139, 6.646, 9.581], [8.671, 1.785, 13.434], [10.24, 9.579, 14.692], [7.202, 9.369, 14.495], [1.057, 1.199, 8.447], [6.973, 10.341, 8.458], [4.412, 6.795, 5.123], [4.245, 4.676, 7.625], [9.366, 8.758, 5.271], [4.045, 2.17, 8.208], [6.398, 5.09, 11.32], [7.913, 9.271, 5.851], [8.308, 4.665, 6.027], [7.144, 5.593, 5.224], [2.264, 9.379, 8.598], [0.931, 2.63, 10.765], [2.872, 6.86, 5.843], [5.365, 10.351, 8.1], [4.72, 6.38, 9.562], [7.734, 9.245, 7.5], [2.129, 7.721, 10.89], [6.051, 6.814, 5.638], [9.63, 0.826, 10.069], [7.751, 3.126, 6.001], [8.624, 10.369, 10.913], [10.061, 1.65, 14.228], [0.183, 6.768, 15.109], [3.333, 2.63, 11.814], [1.903, 3.441, 7.087], [8.608, 6.561, 12.268], [0.908, 4.65, 6.564], [2.138, 5.07, 11.693], [5.581, 6.428, 10.918], [0.64, 10.018, 6.582], [0.274, 8.526, 6.09], [4.538, 0.976, 7.25], [0.718, 1.175, 10.046], [1.712, 7.989, 5.453], [5.979, 7.391, 16.349], [5.824, 4.791, 14.117], [2.117, 5.838, 22.056], [10.13, 2.538, 19.645], [10.09, 2.343, 21.85], [4.471, 4.706, 16.664], [2.118, 9.339, 22.059], [4.353, 2.248, 19.644], [7.248, 7.696, 18.297], [0.639, 9.246, 18.115], [7.236, 3.769, 18.576], [7.617, 4.141, 16.66], [3.584, 9.338, 23.456], [6.248, 0.595, 22.354], [7.364, 2.346, 22.057], [4.836, 5.844, 21.872], [6.248, 7.593, 22.355], [1.8, 4.884, 15.487], [4.879, 0.592, 23.829], [0.76, 4.138, 20.299], [7.694, 4.095, 23.873], [1.836, 0.699, 18.05], [6.1, 4.079, 20.282], [5.842, 2.353, 18.246], [7.361, 9.344, 22.06], [3.492, 7.154, 19.101], [3.584, 2.337, 23.456], [8.841, 2.343, 23.437], [10.133, 7.593, 23.804], [7.692, 0.596, 23.872], [10.089, 5.842, 21.849], [3.583, 5.838, 23.454], [4.836, 9.343, 21.873], [0.898, 7.642, 20.172], [6.151, 5.43, 15.997], [2.436, 7.587, 23.873], [0.772, 2.54, 18.084], [2.436, 4.088, 23.872], [4.879, 7.589, 23.83], [1.004, 0.588, 22.337], [7.329, 1.617, 14.341], [4.877, 5.78, 19.758], [1.004, 4.088, 22.335], [3.128, 0.659, 19.881], [2.435, 0.588, 23.877], [7.495, 4.949, 13.052], [8.841, 5.842, 23.437], [10.3, 5.892, 19.75], [8.314, 1.97, 18.932], [10.134, 4.09, 23.805], [6.42, 5.751, 18.37], [10.131, 0.593, 23.805], [4.879, 4.092, 23.831], [5.985, 7.539, 20.221], [4.837, 2.345, 21.874], [5.861, 0.59, 20.124], [8.294, 9.637, 18.679], [9.951, 9.176, 19.701], [9.133, 4.45, 18.918], [2.118, 2.337, 22.059], [1.963, 7.744, 17.924], [1.003, 7.589, 22.335], [8.84, 9.342, 23.437], [6.857, 0.55, 18.33], [7.363, 5.843, 22.058], [2.631, 7.402, 16.044], [0.884, 5.941, 17.99], [7.694, 7.592, 23.871], [6.248, 4.094, 22.355], [10.089, 9.343, 21.85], [1.269, 0.718, 16.157], [0.365, 0.609, 19.982], [4.968, 0.137, 14.2], [4.695, 9.082, 16.162], [2.542, 4.075, 17.488], [4.371, 6.694, 11.982], [1.863, 0.383, 13.66], [5.821, 9.217, 18.156], [8.421, 3.432, 9.896], [4.339, 9.28, 19.747], [3.318, 2.057, 17.808], [8.126, 5.799, 14.745], [3.164, 9.485, 17.718], [8.636, 7.17, 16.947], [8.857, 8.013, 14.704], [9.598, 5.306, 16.38], [3.602, 4.182, 19.492], [3.542, 0.566, 12.5], [8.522, 3.263, 12.751], [8.848, 7.34, 19.664], [3.867, 3.247, 14.523]]}, "structure_after_r2SCAN": {"cell_angstrom": [10.5, 10.5, 29.0], "elements": "O Si Si Si O O O Si O O O O O O O Si O O Si Si O O Si O O Si O O Si O Si O Si O Si O O O Si O O O O O Si Si O O O Si O O O O Si O O Si O O O O O Si O Si O Si Si Si O O O O Hf O O O Hf Hf O Hf O Hf Hf O O Hf O O O O Hf O O O O Hf Hf O O O Hf O O Hf O O O O Hf O Hf Hf O O Hf Hf Hf O O O O O O O O O Hf O O Hf Hf Hf Hf O O O O Hf O O O O Dy Dy O O O Tl Dy O O O O Dy Dy O Dy O O Tl", "tags": "000101011001010100111011011100010111100000010000100101010111101011000101121212111112222212121112122222221121222112121211212212111121221211222111111111111111111111", "positions_angstrom": [[7.743, 0.365, 5.456], [9.655, 6.299, 8.075], [7.18, 1.645, 6.332], [8.356, 7.357, 10.873], [1.966, 5.513, 5.658], [2.741, 3.964, 9.546], [10.245, 7.582, 7.29], [2.487, 9.23, 10.242], [3.859, 9.684, 10.896], [6.762, 8.245, 5.262], [7.498, 1.3, 7.91], [1.489, 10.489, 10.79], [8.402, 5.485, 7.425], [6.736, 7.549, 10.654], [0.429, 5.288, 7.997], [0.468, 0.465, 14.691], [3.124, 0.401, 6.683], [3.268, 7.054, 7.421], [1.614, 6.498, 14.95], [2.262, 3.593, 11.032], [6.209, 0.424, 16.311], [9.973, 4.476, 5.705], [6.372, 0.311, 14.687], [8.412, 0.65, 12.269], [5.882, 6.712, 7.249], [2.659, 6.62, 11.949], [9.049, 8.827, 11.078], [7.238, 10.314, 10.025], [1.796, 0.036, 7.553], [5.55, 1.588, 6.132], [4.544, 6.226, 8.007], [2.204, 6.905, 13.478], [3.195, 3.532, 8.099], [9.119, 6.662, 9.571], [8.541, 1.818, 13.396], [10.078, 9.645, 14.738], [7.07, 9.429, 14.329], [1.057, 1.199, 8.447], [6.973, 10.341, 8.458], [4.412, 6.795, 5.123], [4.245, 4.676, 7.625], [9.366, 8.758, 5.271], [4.045, 2.17, 8.208], [6.306, 5.108, 11.305], [7.913, 9.271, 5.851], [8.308, 4.665, 6.027], [7.144, 5.593, 5.224], [2.264, 9.379, 8.598], [0.882, 2.656, 10.734], [2.872, 6.86, 5.843], [5.365, 10.351, 8.1], [4.674, 6.414, 9.557], [7.734, 9.245, 7.5], [2.076, 7.744, 10.869], [6.051, 6.814, 5.638], [9.619, 0.796, 10.046], [7.751, 3.126, 6.001], [8.607, 10.365, 10.905], [9.896, 1.705, 14.248], [0.035, 6.806, 15.047], [3.255, 2.651, 11.84], [1.903, 3.441, 7.087], [8.534, 6.53, 12.238], [0.908, 4.65, 6.564], [2.08, 5.102, 11.657], [5.519, 6.466, 10.919], [0.64, 10.018, 6.582], [0.274, 8.526, 6.09], [4.538, 0.976, 7.25], [0.692, 1.19, 10.035], [1.712, 7.989, 5.453], [5.804, 7.493, 16.28], [5.677, 4.843, 14.091], [1.924, 5.95, 22.008], [9.95, 2.649, 19.598], [9.897, 2.454, 21.801], [4.303, 4.805, 16.663], [1.925, 9.45, 22.011], [4.189, 2.354, 19.595], [7.077, 7.808, 18.253], [0.461, 9.357, 18.083], [7.059, 3.863, 18.526], [7.433, 4.237, 16.623], [3.39, 9.449, 23.408], [6.055, 0.706, 22.306], [7.17, 2.457, 22.009], [4.642, 5.955, 21.824], [6.055, 7.704, 22.307], [1.691, 4.952, 15.456], [4.685, 0.703, 23.781], [0.58, 4.249, 20.248], [7.5, 4.206, 23.825], [1.661, 0.811, 18.026], [5.926, 4.182, 20.228], [5.671, 2.438, 18.177], [7.167, 9.455, 22.012], [3.321, 7.248, 19.048], [3.39, 2.448, 23.408], [8.647, 2.454, 23.389], [9.939, 7.704, 23.756], [7.499, 0.707, 23.824], [9.896, 5.953, 21.801], [3.389, 5.949, 23.406], [4.642, 9.454, 21.825], [0.718, 7.746, 20.12], [5.968, 5.524, 15.955], [2.242, 7.698, 23.825], [0.592, 2.647, 18.044], [2.242, 4.199, 23.824], [4.686, 7.7, 23.782], [0.81, 0.699, 22.289], [7.145, 1.664, 14.223], [4.706, 5.885, 19.707], [0.81, 4.199, 22.286], [2.954, 0.768, 19.838], [2.242, 0.698, 23.829], [7.37, 4.975, 13.058], [8.647, 5.953, 23.389], [10.123, 5.997, 19.705], [8.134, 2.075, 18.898], [9.94, 4.201, 23.757], [6.254, 5.864, 18.325], [9.938, 0.704, 23.757], [4.686, 4.202, 23.783], [5.803, 7.654, 20.17], [4.643, 2.456, 21.826], [5.684, 0.69, 20.078], [8.118, 9.737, 18.648], [9.774, 9.283, 19.658], [8.96, 4.558, 18.854], [1.925, 2.448, 22.011], [1.788, 7.859, 17.889], [0.81, 7.7, 22.287], [8.646, 9.453, 23.389], [6.7, 0.651, 18.288], [7.169, 5.954, 22.01], [2.452, 7.49, 16.009], [0.694, 6.055, 17.936], [7.5, 7.704, 23.823], [6.055, 4.205, 22.307], [9.895, 9.454, 21.801], [1.123, 0.822, 16.134], [0.182, 0.721, 19.94], [4.793, 0.166, 14.23], [4.519, 9.181, 16.129], [2.344, 4.194, 17.485], [4.304, 6.738, 11.976], [1.676, 0.41, 13.63], [5.635, 9.324, 18.103], [8.319, 3.47, 9.971], [4.167, 9.381, 19.7], [3.14, 2.177, 17.771], [7.984, 5.859, 14.725], [2.984, 9.587, 17.688], [8.463, 7.28, 16.895], [8.705, 8.072, 14.687], [9.432, 5.4, 16.379], [3.434, 4.289, 19.466], [3.4, 0.586, 12.515], [8.405, 3.298, 12.711], [8.673, 7.442, 19.605], [3.743, 3.246, 14.602]]}, "notes_on_the_results": {"known_limit": "Where our DFT code holds a lanthanide's 4f shell in the core, it uses pslibrary's PAW files with an added f projector. That projector was set by agreement with VASP, so a repeat in VASP isn't wholly independent. "}, "run_times": ["melt and quench of 2 cells with the learned potential PET-MAD, 64 runs (162 atoms): 2,609 to 7,715 s each on 4 vCPUs (AMD EPYC, Intel Xeon).", "r²SCAN relaxation in our DFT code, 124 runs (162 atoms): 99 to 851 s each on 16 vCPUs (AMD EPYC, Intel Xeon).", "HSE06 single point in our DFT code, 4 runs (162 atoms): 441 to 795 s each on 16 vCPUs (AMD EPYC, Intel Xeon)."]}